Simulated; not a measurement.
{"reaction": "AlF3(OH2) → AlF3 + H2O", "what": "Loss of OH2 from aquatrifluoroaluminium as a neutral molecule, in the gas", "ligands": {"OH2": "aqua"}, "about": "Each species is calculated as one uncharged molecule in vacuum, in its lowest form found, whatever its form in a real solid, liquid or vapour. Molecules are chosen to fill series, and some have never been made.", "series": ["Loss of OH2 from MF3(OH2) as a neutral molecule, in the gas", "Loss of L from AlF3L as a neutral molecule, in the gas", "Loss of OH2 from Al(OH2)Z3 as a neutral molecule, in the gas"], "method": {"program": "The DFT code, in Gaussian basis sets, with all electrons and scalar relativity (X2C).", "structures": "Shapes, conformers and spins were searched with the learned potential OrbMol-v2. The lowest few of each spin were then relaxed in PBE0-D3(BJ), which also gave the harmonic vibrations. That used x2c-TZVPPall on C and H, and the energies' basis on other atoms.", "energies": "Single points on those structures, each with a search for lower electronic states, in x2c-TZVPPall (quadruple zeta from K on) with added diffuse functions, and with no counterpoise correction. Open shells are unrestricted, and so is a singlet where that lowers it. Each species has the spin that is lowest in ωB97M-V, which is the main method. ωB97M(2) is a double hybrid.", "CCSD(T)": "On restricted Hartree–Fock orbitals, in x2c-TZVPPall, plus MP2's change on going to x2c-QZVPPall with added diffuse functions. Hf to Hg instead have cc-pwCVTZ-PP and cc-pwCVQZ-PP, with core potentials. The valence is correlated, with any shells just under it, and the rest is frozen. It isn't extrapolated to a complete basis.", "thermal_terms": "An ideal gas at 1 bar, of rigid rotors with PBE0-D3(BJ)'s unscaled harmonic vibrations. The entropy of modes under about 100 cm⁻¹ is damped by Grimme's formula. Only one conformer counts, so entropies and free energies of floppy molecules are rough. All the methods share these terms, and the spin–orbit shift.", "charges_and_bond_orders": "Intrinsic charges and spin populations come from the DFT code's own form of intrinsic atomic orbitals, and bond orders are Wiberg–Mayer indices in similar orbitals.", "spin_orbit_coupling": "Only degenerate radicals' first-order lowering is counted, from their PBE0 orbitals, or for a free atom from the DFT code's built-in PBE atom."}, "check_against_measurements": "On 25 measured binding enthalpies of neutral ligands (mostly CO on transition metals, and amines and ethers on group 13), ωB97M-V is off by a mean of 13 kJ/mol (12%), and misses the marks that were set beforehand. Its changes between like molecules are 52% off, and 23 of the 27 clear ones have the right sign. The other methods' mean errors are PBE0-D3(BJ) 14% (a miss), r²SCAN-D4 17% (a miss), ωB97M(2) 27% (a miss), CCSD(T) 9.9% on 18. CCSD(T)'s leaves out 2 cases with a free Cu atom or opposed spins, withheld by a rule made after this check showed that such values can be far off.", "check_of_the_search": "Of 139 random reactions that were searched again, with 2.5 times the effort and other random starts, 0 of 263 species and 2 of 32 saddles came out over 4 kJ/mol lower. The largest fall in a barrier was 41 kJ/mol (13%). The reaction enthalpies moved by a mean of 0.1 kJ/mol (0.04%). That leaves out 1 whose repeat hadn't ended.", "products_less_reactants": {"enthalpy_at_298_K_kJ_per_mol": {"ωB97M-V": 123.2, "PBE0-D3(BJ)": 122.5, "r²SCAN-D4": 127.4, "ωB97M(2)": 121.2, "CCSD(T)": 121.7}, "agreement": "The 5 values agree on its sign. They span 6 kJ/mol, or 5% of ωB97M-V's.", "its_parts_kJ_per_mol": {"ωB97M-V electronic energy": 130.9, "spin–orbit shift": 0.0, "PBE0-D3(BJ) zero-point energy": -10.9, "heating to 298 K": 3.2}, "PBE0-D3(BJ)_entropy_at_298_K_J_per_mol_K": 125, "ωB97M-V_Gibbs_energy_at_1_bar_kJ_per_mol": {"298 K": 86, "500 K": 61, "700 K": 36}, "D3(BJ)_dispersion's_part_of_PBE0's_value_kJ_per_mol": 4.0}, "the_broken_bond_in_PBE0-D3(BJ)": {"ligand": "OH2", "distances_Å": {"Al–O": 1.935}, "bond_order": 0.35, "relaxed_force_constant_N_per_m": 130, "ligand's_intrinsic_charge_e": 0.21, "ligand's_Bader_charge_e": 0.04, "electronic_energy_to_part_the_unrelaxed_fragments_kJ_per_mol": 153, "their_relaxation_afterwards_kJ_per_mol": {"the rest": -22, "the ligand": -1}}, "ceilings_on_the_rate": {"method": "A rough ceiling, as no path was searched: the equilibrium constant, times the rate at which the two products would rejoin if every collision of hard spheres 5 Å across did so, and at most kT/h. A barrier to rejoining, a change of spin or the need to line up makes the real rate lower, perhaps by powers of ten. It's the forward rate alone, in the high-pressure limit, so a small molecule at a reactor's pressure can be far slower, and a surface far faster. The rates aren't checked against measurements, and an error of 10 kJ/mol changes one 8-fold at 300 °C. The methods share their entropies, whose error can be tenfold too, and isn't in the spread.", "200 °C": {"log10_of_the_rate_per_s": {"ωB97M-V": 2.9, "PBE0-D3(BJ)": 3.0, "r²SCAN-D4": 2.5, "ωB97M(2)": 3.2, "CCSD(T)": 3.1}, "spread_across_methods_in_powers_of_ten": 0.7, "in_ωB97M-V": {"set_by": "the products' parting", "ΔH_kJ_per_mol": 122, "log10_of_the_prefactor_of_exp(−ΔH/RT)_per_s": 16.4}}, "300 °C": {"log10_of_the_rate_per_s": {"ωB97M-V": 5.3, "PBE0-D3(BJ)": 5.3, "r²SCAN-D4": 4.9, "ωB97M(2)": 5.4, "CCSD(T)": 5.4}, "spread_across_methods_in_powers_of_ten": 0.6, "in_ωB97M-V": {"set_by": "the products' parting", "ΔH_kJ_per_mol": 120, "log10_of_the_prefactor_of_exp(−ΔH/RT)_per_s": 16.2}}, "400 °C": {"log10_of_the_rate_per_s": {"ωB97M-V": 6.9, "PBE0-D3(BJ)": 6.9, "r²SCAN-D4": 6.5, "ωB97M(2)": 7.0, "CCSD(T)": 7.0}, "spread_across_methods_in_powers_of_ten": 0.5, "in_ωB97M-V": {"set_by": "the products' parting", "ΔH_kJ_per_mol": 119, "log10_of_the_prefactor_of_exp(−ΔH/RT)_per_s": 16.1}}}, "species": [{"species": "AlF3(OH2)", "name": "aquatrifluoroaluminium", "formula": "H2AlF3O", "spin": "singlet", "starts_relaxed": {"by the learned potential": 40, "by DFT, until clearly higher": 4}, "in_PBE0-D3(BJ)": {"bonds_to_the_centre": [{"ligand": "F", "count": 1, "distances_Å": {"Al–F": 1.644}, "bond_order": 0.63, "relaxed_force_constant_N_per_m": 464, "ligand's_intrinsic_charge_e": -0.62}, {"ligand": "F", "count": 2, "distances_Å": {"Al–F": 1.655}, "bond_order": 0.61, "relaxed_force_constant_N_per_m": 428, "ligand's_intrinsic_charge_e": -0.63}, {"ligand": "OH2", "count": 1, "distances_Å": {"Al–O": 1.935}, "bond_order": 0.35, "relaxed_force_constant_N_per_m": 130, "ligand's_intrinsic_charge_e": 0.21}], "angles_degrees": {"F–Al–F": [117, 118], "F–Al–O": [96, 105]}, "centre's_charge_e": {"intrinsic": 1.68, "Bader": 2.58}, "dipole_moment_D": 5.36, "highest_filled_level_eV": -10.69, "orbital_gap_eV": 9.27, "zero_point_energy_kJ_per_mol": 87.9, "entropy_at_298_K_J_per_mol_K": 341, "strongest_harmonic_infrared_bands_[cm⁻¹,km/mol]": [[464, 168], [495, 167], [900, 424], [1635, 120], [3901, 200]], "atoms_Å": "Al 0.000 0.000 0.000; F -0.276 -1.000 -1.276; F 0.583 1.512 -0.335; F -0.967 -0.187 1.330; O 1.619 -0.669 0.821; H 2.335 -0.025 0.818; H 1.486 -0.968 1.727"}}, {"species": "AlF3", "name": "aluminium trifluoride", "formula": "AlF3", "spin": "singlet", "starts_relaxed": {"by the learned potential": 16, "by DFT, until clearly higher": 3}, "in_PBE0-D3(BJ)": {"bonds_to_the_centre": [{"ligand": "F", "count": 3, "distances_Å": {"Al–F": 1.629}, "bond_order": 0.67, "relaxed_force_constant_N_per_m": 509, "ligand's_intrinsic_charge_e": -0.6}], "angles_degrees": {"F–Al–F": [120]}, "centre's_charge_e": {"intrinsic": 1.81, "Bader": 2.57}, "dipole_moment_D": 0.0, "highest_filled_level_eV": -11.77, "orbital_gap_eV": 10.07, "zero_point_energy_kJ_per_mol": 20.3, "entropy_at_298_K_J_per_mol_K": 278, "strongest_harmonic_infrared_bands_[cm⁻¹,km/mol]": [[246, 67], [298, 140], [957, 382]], "atoms_Å": "Al 0.000 0.000 0.000; F 0.322 0.973 -1.266; F 1.155 -0.307 1.106; F -1.477 -0.667 0.160"}}, {"species": "H2O", "name": "water", "formula": "H2O", "smiles": "O", "spin": "singlet"}], "run_times": ["search over shapes, conformers and spins, with the learned potential OrbMol-v2, 3 runs (3 to 7 atoms): 13 to 41 s each on 4 vCPUs (AMD EPYC).", "PBE0-D3(BJ) relaxations and vibrations, in the DFT code, 3 runs (3 to 7 atoms): 7 to 207 s each on 4 vCPUs (AMD EPYC).", "single points in four functionals, with PBE0's charges and bond orders, in the DFT code, 3 runs (3 to 7 atoms): 12 to 50 s each on 4 vCPUs (AMD EPYC).", "CCSD(T) in a triple-zeta basis, and MP2 in a quadruple-zeta one, in the DFT code (7 atoms): 22 s on 8 vCPUs (AMD EPYC).", "CCSD(T) in a triple-zeta basis, and MP2 in a quadruple-zeta one, in the DFT code, 2 runs (3 to 4 atoms): 3 to 7 s each on 4 vCPUs (AMD EPYC).", "PBE0-D3(BJ) single points of the two unrelaxed fragments, in the DFT code (4 atoms): 7 s on 4 vCPUs (AMD EPYC)."]}